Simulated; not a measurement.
{"formula": "Ca6SnO8", "space_group": "Fm-3m", "property": "point defect", "of": {"defect": "Cr on Sn's site"}, "method": {"name": "r²SCAN supercell at one k-point, searched from several starting structures in PBEsol, corrected for its size, and set against HSE06's band edges", "program": "VASP 6.6.1, with our DFT code for the band edges and the permittivity, and pydefect 0.10.1 for the correction", "known_error": "Twenty-nine levels of Ti to Cu, nearly all in tetrahedral semiconductors, were 0.2 eV from measured ones on average, but both in gaps of over 3.5 eV were 0.8 too high; formation energies were 0.5 eV off for Schottky and Frenkel pairs, nearly all in halides, and a like calculation of neutral oxygen vacancies was 0.8 eV off."}, "notes": ["Only the nearest neighbours are listed, so longer bonds may be left out.", "The remaining notes are on the crystal's structure and ground state.", "The gap in r²SCAN is typically 20 to 30% too narrow, by our tests."], "caution": "Some of these results are doubtful; see the notes after them.", "values": {"stable_charges": null, "transition_levels": null, "formation_energy_with_fermi_level_at_valence_band_top_eV": null, "formation_energy_with_fermi_level_in_mid_gap_eV": null}, "structure": {"cell": {"a": 9.521}, "sites": [["Ca", "24d", 0, 0.25, 0.25], ["Sn", "4a", 0, 0, 0], ["O", "8c", 0.25, 0.25, 0.25], ["O", "24e", 0.2208, 0, 0]], "relaxed_in": "r²SCAN", "starting_structure": "a calculated one, made by putting other elements into a structure from the Materials Project or the Crystallography Open Database and relaxing it with the learned potential PET-OMat"}, "ground_state": {"method": "r²SCAN", "program": "our DFT code", "energy_above_hull_meV_per_atom": 14, "magnetic_order": "none"}, "notes_on_the_results": {"notes": ["Charges from +2 to −2 were calculated, in a supercell of 60 atoms whose images lie 9.5 Å apart. There, at one mean-value k-point, away from Γ, VASP relaxed 29 defect structures with PBEsol, and then, with r²SCAN, the best at each charge that the defect held. A relaxation stops, often at its first step in the second functional, once it is predicted to gain under 4 meV more in the first or 8 meV in the second, and that gain is counted. One that runs out of steps may have up to 50 meV left. The size correction (after Kumagai and Oba) uses a static permittivity of 11.1.", "The band edges are HSE06's, by our DFT code, 4.9 eV apart. Aligned by the mean electrostatic potential, HSE06's valence-band top lies 0.73 eV below r²SCAN's, and its conduction-band bottom 0.29 eV above r²SCAN's, whose gap is 3.89 eV with the supercell's settings. These values leave out spin–orbit coupling, which hardly changes the ground state's gap. Unless it is said below, a deep level stays put while those edges move, so its depth changes by that edge's shift.", "The defect's levels aren't settled, since at a charge of −2 a run didn't finish or didn't settle.", "The study goes on without counting those runs of the defect, so none of the numbers below is settled. That leaves no calculated state at a charge of −2, though one there may be stable. It may lie far lower, so any formation energy below may be far too high, and any charge beyond those that were calculated is a guess. As the Fermi level rises through the gap, the defect's charge goes from +2 to +1, then 0, then −1. (+2/+1) lies 0.95 eV above the valence-band top and 3.95 eV below the conduction-band bottom. (+1/0) lies 1.73 eV above the valence-band top and 3.17 eV below the conduction-band bottom. (0/−1) lies 2.83 eV above the valence-band top and 2.08 eV below the conduction-band bottom.", "At a charge of +2, it has 6 O at 1.86 Å, where Sn had 6 O at 2.10 Å. At a charge of +1, with one unpaired electron and 91% of the atoms' spin on one Cr, it has 6 O at 1.88 to 1.93 Å, where Sn had 6 O at 2.10 Å. At a charge of 0, with two unpaired electrons and 93% of the atoms' spin on one Cr, it has 6 O at 1.95 to 2.03 Å, where Sn had 6 O at 2.10 Å. At a charge of −1, with three unpaired electrons and 98% of the atoms' spin on one Cr, it has 6 O at 2.07 Å, where Sn had 6 O at 2.10 Å.", "Formation energy, not settled: 0.26 eV with the Fermi level in mid-gap (−2.43 eV at the valence-band top and −1.82 eV at the conduction-band bottom), under the conditions of growth that favour the defect most, with chemical potentials, counted from the elements at 0 K, of −3.90 eV for Cr and −3.02 eV for Sn, in equilibrium with solid CaO from the Materials Project, solid Ca₂SnO₄ from the Materials Project, solid Ca₅Cr₃O₁₂ from the Materials Project and solid CaCr₂O₄ from the Materials Project. Where the energy is below zero, the defect would form until it had moved the Fermi level. These energies put the crystal 14 meV per atom above its competing phases of other formulas, which is within the functional's error, so it is taken as level with them, which narrows the chemical potentials' range or fixes them.", "At a charge of −1 the defect can capture a hole from the valence-band top, which frees 2.83 eV. Its luminescence isn't settled, since its levels aren't, so these numbers are only for information. The atoms then move, by 1.2 amu^½ Å in mass-weighted distance, and give 1.00 eV to phonons, so the emission peaks at 1.83 eV. Of that relaxation, 0.43 eV is the correction for the cell's size, mostly for the ions' polarisation beyond it. The motion and its forces are only those within the cell. By the forces that set off that motion, the phonons' mean energy is 60 meV, and so the Huang–Rhys factor is 17. That makes the band 0.57 eV wide at half its height in the cold, and 0.63 eV at 300 K. The two states' parabolas cross 0.84 eV up, which is the classical barrier to capture without light. Any error in HSE06's gap passes into these energies.", "At a charge of 0 at least one starting structure didn't settle, or rearranged the whole cell, and is left out. Where Cr has a partly filled d or f shell, its levels are less sure, since r²SCAN misplaces such a shell."]}, "run_times": {"this_property": ["Our DFT code, r²SCAN single point (15 atoms, 4×4×4 k-mesh): 5 s on 4 vCPUs (Intel Xeon).", "Our DFT code, HSE06 single point with band energies (15 atoms, 3×3×3 k-mesh, bands at 1 k-point): 18 s on 16 vCPUs (AMD EPYC).", "Our DFT code, r²SCAN single point with band energies (15 atoms, 5×5×5 k-mesh, bands at 4 k-points): 10 s on 4 vCPUs (AMD EPYC).", "Our DFT code, r²SCAN DFPT Γ-point phonons, permittivity and Born charges with their ground state (15 atoms, 4×4×4 k-mesh, further k-points of its own for the field's response): 35 s on 16 vCPUs (Intel Xeon).", "pydefect, finite-size charge corrections, 23 runs: 2 to 3 s each on 4 vCPUs (AMD EPYC), summing to 61 s.", "Its runs, timed or not, include those on the perfect crystal, and any on an element, but not those behind its hull of competing phases."]}}